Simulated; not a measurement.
{"series": "Wet etching of SiH(OH)–SiH₂ in the ring SiH(OH)(SiH₂)₃, with 3 further water molecules", "what_changes": "the etchant", "about": "These values are gathered from the members' own records, and the series may have further members that aren't given here. A pair of members is compared in the methods that have both. The methods disagree on it if two put it in opposite orders, each by more than any stated margin, and it's otherwise too close to tell if one is within that margin. Signs are counted likewise. A percentage is null where the mean size is within the margin. Agreement between methods doesn't show that they're right.", "quantities": [{"quantity": "the free-energy barrier at 25 °C, in kJ/mol, as the largest rise from the separate reactants, their complex or an intermediate", "methods_and_checks": ["Each cluster is a free molecule, whose name gives the bond that breaks after a dash, or as atoms 1 and 2 of its SMILES, and one step's rate isn't a film's etch rate. The functionals' values are def2-TZVPD single points by PySCF 2.15.1, in SMD water unless another continuum is named, on B3LYP-D4's structures, which a learned potential proposed, and with B3LYP-D4's vibrations. Any CCSD(T) is Psi4 1.11's DLPNO, with MP2's correction to the basis limit and ωB97M-V's solvation. The separate reactants are the cluster alone, and the etchant with its waters, each at 1 mol/L but for water, which is pure. Every method's barrier is along the path whose top is the lowest found by ωB97M-V, though it may start from a minimum beside that path, and every method's highest free energy is on that same path, which needn't be the lowest by the other methods. These calculations missed their check against measurements. ωB97M-V's barriers are 13 kJ/mol (17%) off on average for molecules in water, and order 49 of 53 clearly different pairs rightly, but its differences are about as far off as the measured ones are large. Against films' etch rates it's 27 kJ/mol (30%) off for Si, Ge and their compounds, and 44 (54%) too low for metals' oxides. It orders only 24 of 35 clear pairs of films rightly, and wrongly makes nitride faster than silica in dilute HF, and Ge slower than Si in H₂O₂.", {"for": ["OH⁻"], "about": "Water's own path also runs in such a bath, so a barrier above water's doesn't mean that this etchant slows the step."}, {"for": ["H₂O₂, as an oxidant", "HO₂⁻, as an oxidant", "peracetic acid, as an oxidant"], "about": "In our oxidations by peroxides, ωB97M-V is on average 14 kJ/mol (about 12% of the barrier) above CCSD(T) at 100 highest saddles whose O–O is over 1.7 Å, by up to 49, but on average level with it at 292 shorter ones. So a barrier with a long O–O is probably too high, and its choice between two mechanisms with unlike O–O lengths is unreliable."}, {"for": ["H₂O₂, as an oxidant", "HO₂⁻, as an oxidant", "peracetic acid, as an oxidant"], "about": "The products' complex is the lowest oxidised form that was found, which may lie further steps beyond the last saddle."}], "members": [{"member": "water", "note": "Direct.", "ωB97M-V": 63.0, "LC-ωPBE-D3(BJ)": 76.4, "CCSD(T)": 75.3, "ωB97M-V in C-PCM": 67.8}, {"member": "OH⁻", "note": "Associative.", "ωB97M-V": 47.6, "PBE0-D3(BJ)": 56.1, "r²SCAN-D4": 52.6, "LC-ωPBE-D3(BJ)": 50.9, "CCSD(T)": 57.7, "ωB97M-V in C-PCM": 45.9}, {"member": "HF", "note": "Associative.", "ωB97M-V": 54.6, "PBE0-D3(BJ)": 54.9, "r²SCAN-D4": 50.6, "LC-ωPBE-D3(BJ)": 65.2, "CCSD(T)": 64.3, "ωB97M-V in C-PCM": 61.0}, {"member": "F⁻", "note": "Associative.", "ωB97M-V": 34.3, "PBE0-D3(BJ)": 41.8, "r²SCAN-D4": 33.7, "LC-ωPBE-D3(BJ)": 44.0, "CCSD(T)": 41.9, "ωB97M-V in C-PCM": 32.1}, {"member": "HF₂⁻", "note": "Associative.", "ωB97M-V": 53.1, "PBE0-D3(BJ)": 56.8, "r²SCAN-D4": 46.1, "LC-ωPBE-D3(BJ)": 61.9, "CCSD(T)": 63.3, "ωB97M-V in C-PCM": 50.8}, {"member": "H₂O₂, as an oxidant", "note": "Oxidation in several steps.", "ωB97M-V": 79.8, "PBE0-D3(BJ)": 65.7, "LC-ωPBE-D3(BJ)": 94.4, "CCSD(T)": 84.2, "ωB97M-V in C-PCM": 85.9}, {"member": "HO₂⁻, as an oxidant", "note": "Oxidation in several steps.", "ωB97M-V": 41.8, "PBE0-D3(BJ)": 30.7, "r²SCAN-D4": 26.7, "LC-ωPBE-D3(BJ)": 48.5, "CCSD(T)": 29.1, "ωB97M-V in C-PCM": 45.6}, {"member": "peracetic acid, as an oxidant", "note": "Oxidation in several steps.", "ωB97M-V": 72.1, "PBE0-D3(BJ)": 64.5, "r²SCAN-D4": 46.9, "LC-ωPBE-D3(BJ)": 85.9, "ωB97M-V in C-PCM": 78.0}]}, {"quantity": "the path's highest free energy above the separate reactants at 25 °C, in kJ/mol", "methods_and_checks": ["Each cluster is a free molecule, whose name gives the bond that breaks after a dash, or as atoms 1 and 2 of its SMILES, and one step's rate isn't a film's etch rate. The functionals' values are def2-TZVPD single points by PySCF 2.15.1, in SMD water unless another continuum is named, on B3LYP-D4's structures, which a learned potential proposed, and with B3LYP-D4's vibrations. Any CCSD(T) is Psi4 1.11's DLPNO, with MP2's correction to the basis limit and ωB97M-V's solvation. The separate reactants are the cluster alone, and the etchant with its waters, each at 1 mol/L but for water, which is pure. Every method's barrier is along the path whose top is the lowest found by ωB97M-V, though it may start from a minimum beside that path, and every method's highest free energy is on that same path, which needn't be the lowest by the other methods. These calculations missed their check against measurements. ωB97M-V's barriers are 13 kJ/mol (17%) off on average for molecules in water, and order 49 of 53 clearly different pairs rightly, but its differences are about as far off as the measured ones are large. Against films' etch rates it's 27 kJ/mol (30%) off for Si, Ge and their compounds, and 44 (54%) too low for metals' oxides. It orders only 24 of 35 clear pairs of films rightly, and wrongly makes nitride faster than silica in dilute HF, and Ge slower than Si in H₂O₂.", {"for": ["OH⁻"], "about": "Water's own path also runs in such a bath, so a barrier above water's doesn't mean that this etchant slows the step."}, {"for": ["H₂O₂, as an oxidant", "HO₂⁻, as an oxidant", "peracetic acid, as an oxidant"], "about": "In our oxidations by peroxides, ωB97M-V is on average 14 kJ/mol (about 12% of the barrier) above CCSD(T) at 100 highest saddles whose O–O is over 1.7 Å, by up to 49, but on average level with it at 292 shorter ones. So a barrier with a long O–O is probably too high, and its choice between two mechanisms with unlike O–O lengths is unreliable."}, {"for": ["H₂O₂, as an oxidant", "HO₂⁻, as an oxidant", "peracetic acid, as an oxidant"], "about": "The products' complex is the lowest oxidised form that was found, which may lie further steps beyond the last saddle."}], "members": [{"member": "water", "ωB97M-V": 63.0, "LC-ωPBE-D3(BJ)": 76.4, "CCSD(T)": 75.3, "ωB97M-V in C-PCM": 67.8}, {"member": "OH⁻", "ωB97M-V": 30.1, "PBE0-D3(BJ)": 36.9, "r²SCAN-D4": 30.6, "LC-ωPBE-D3(BJ)": 37.6, "CCSD(T)": 35.9, "ωB97M-V in C-PCM": 24.9}, {"member": "HF", "ωB97M-V": 54.6, "PBE0-D3(BJ)": 54.9, "r²SCAN-D4": 50.6, "LC-ωPBE-D3(BJ)": 65.2, "CCSD(T)": 64.3, "ωB97M-V in C-PCM": 61.0}, {"member": "F⁻", "ωB97M-V": 34.3, "PBE0-D3(BJ)": 41.8, "r²SCAN-D4": 33.7, "LC-ωPBE-D3(BJ)": 44.0, "CCSD(T)": 41.9, "ωB97M-V in C-PCM": 32.1}, {"member": "HF₂⁻", "ωB97M-V": 53.1, "PBE0-D3(BJ)": 56.8, "r²SCAN-D4": 46.1, "LC-ωPBE-D3(BJ)": 61.9, "CCSD(T)": 63.3, "ωB97M-V in C-PCM": 50.8}, {"member": "H₂O₂, as an oxidant", "ωB97M-V": 79.8, "PBE0-D3(BJ)": 65.7, "LC-ωPBE-D3(BJ)": 94.4, "CCSD(T)": 84.2, "ωB97M-V in C-PCM": 85.9}, {"member": "HO₂⁻, as an oxidant", "ωB97M-V": 23.5, "PBE0-D3(BJ)": 29.4, "r²SCAN-D4": 22.0, "LC-ωPBE-D3(BJ)": 34.3, "CCSD(T)": 28.8, "ωB97M-V in C-PCM": 18.5}, {"member": "peracetic acid, as an oxidant", "ωB97M-V": 72.1, "PBE0-D3(BJ)": 64.5, "r²SCAN-D4": 46.9, "LC-ωPBE-D3(BJ)": 85.9, "ωB97M-V in C-PCM": 78.0}]}, {"quantity": "the free energy of the whole reaction with the neutral reagent, between separate molecules with no explicit water at 25 °C, in kJ/mol", "methods_and_checks": ["Each cluster is a free molecule, whose name gives the bond that breaks after a dash, or as atoms 1 and 2 of its SMILES, and one step's rate isn't a film's etch rate. The functionals' values are def2-TZVPD single points by PySCF 2.15.1, in SMD water unless another continuum is named, on B3LYP-D4's structures, which a learned potential proposed, and with B3LYP-D4's vibrations. Any CCSD(T) is Psi4 1.11's DLPNO, with MP2's correction to the basis limit and ωB97M-V's solvation. The separate reactants are the cluster alone, and the etchant with its waters, each at 1 mol/L but for water, which is pure.", "Against eight measured equilibria, ωB97M-V's net reactions are 28 kJ/mol (109%) too favourable for the four in which HF replaces a borate's OH, and 6 (47%) off on average for the rest.", {"for": ["HF"], "about": "Against the NBS tables (Wagman et al., J. Phys. Chem. Ref. Data 11, Suppl. 2, 1982), ωB97M-V in SMD hydrates a lone HF 14 kJ/mol (43%) too weakly, and a water 4 kJ/mol (16%) too strongly, which by itself makes the side with HF too high."}], "members": [{"member": "water", "ωB97M-V": -128.5, "PBE0-D3(BJ)": -109.8, "r²SCAN-D4": -122.5, "LC-ωPBE-D3(BJ)": -122.1, "CCSD(T)": -123.1, "ωB97M-V in C-PCM": -130.6}, {"member": "HF", "ωB97M-V": -161.1, "PBE0-D3(BJ)": -140.9, "r²SCAN-D4": -157.0, "LC-ωPBE-D3(BJ)": -153.5, "CCSD(T)": -155.7, "ωB97M-V in C-PCM": -159.9}, {"member": "H₂O₂, as an oxidant", "ωB97M-V": -549.3, "PBE0-D3(BJ)": -523.1, "r²SCAN-D4": -537.2, "LC-ωPBE-D3(BJ)": -543.1, "CCSD(T)": -558.1, "ωB97M-V in C-PCM": -550.9}, {"member": "peracetic acid, as an oxidant", "ωB97M-V": -552.7, "PBE0-D3(BJ)": -524.1, "r²SCAN-D4": -531.1, "LC-ωPBE-D3(BJ)": -547.5, "CCSD(T)": -558.7, "ωB97M-V in C-PCM": -552.3}], "agreement": {"margin": 4.0, "all methods": {"on_each_member's_sign": {"agree": 4, "disagree": 0}, "on_each_pair's_order": {"agree": 5, "disagree": 1}}, "PBE0-D3(BJ) against ωB97M-V": {"on_each_member's_sign": {"agree": 4, "disagree": 0}, "on_each_pair's_order": {"agree": 5, "disagree": 0, "too_close_to_tell": 1}, "mean_difference": 23.4, "mean_absolute_difference_as_percent_of_the_mean_size": 6.7, "mean_absolute_difference_in_changes_between_members_as_percent_of_their_mean_size": 2.1}, "r²SCAN-D4 against ωB97M-V": {"on_each_member's_sign": {"agree": 4, "disagree": 0}, "on_each_pair's_order": {"agree": 5, "disagree": 0, "too_close_to_tell": 1}, "mean_difference": 10.9, "mean_absolute_difference_as_percent_of_the_mean_size": 3.1, "mean_absolute_difference_in_changes_between_members_as_percent_of_their_mean_size": 3.5}, "LC-ωPBE-D3(BJ) against ωB97M-V": {"on_each_member's_sign": {"agree": 4, "disagree": 0}, "on_each_pair's_order": {"agree": 5, "disagree": 0, "too_close_to_tell": 1}, "mean_difference": 6.35, "mean_absolute_difference_as_percent_of_the_mean_size": 1.8, "mean_absolute_difference_in_changes_between_members_as_percent_of_their_mean_size": 0.4}, "CCSD(T) against ωB97M-V": {"on_each_member's_sign": {"agree": 4, "disagree": 0}, "on_each_pair's_order": {"agree": 5, "disagree": 0, "too_close_to_tell": 1}, "mean_difference": -1.0, "mean_absolute_difference_as_percent_of_the_mean_size": 1.8, "mean_absolute_difference_in_changes_between_members_as_percent_of_their_mean_size": 3.3}, "ωB97M-V in C-PCM against ωB97M-V": {"on_each_member's_sign": {"agree": 4, "disagree": 0}, "on_each_pair's_order": {"agree": 5, "disagree": 0, "too_close_to_tell": 1}, "mean_difference": -0.525, "mean_absolute_difference_as_percent_of_the_mean_size": 0.4, "mean_absolute_difference_in_changes_between_members_as_percent_of_their_mean_size": 0.7}}}]}